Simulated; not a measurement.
{"formula": "Au4Zn3", "space_group": "R-3", "property": "electric field gradients and quadrupole couplings", "method": {"name": "r²SCAN", "program": "dft", "known_error": "These runs use's own PAW data, which differ from the ground state's."}, "notes": ["The gradients are for atoms at rest. Vzz is the tensor's principal value of largest size. A coupling is the size of eQVzz/h, for the isotope's tabulated quadrupole moment Q (Stone, IAEA, INDC(NDS)-0833, 2021). A site's number counts its element's sites in the structure's order.", "Spin–orbit coupling is left out, which can move the gradients at and beside Au. In our tests it moved some heavy elements' by next to nothing, and Bi's in Bi₂Se₃ by over half."], "caution": "Some of these results are doubtful; see the notes after them.", "values": {"sites": {"Au1": {"Vzz_1e21_V_per_m2": -10.1, "asymmetry": 0.0, "Vzz_axis": "along c (towards a neighbouring Au)", "isotope": "197Au", "quadrupole_coupling_size_MHz": 133, "highest_NQR_line_MHz": 66.6}, "Au2": {"Vzz_1e21_V_per_m2": -17.9, "asymmetry": 0.0, "Vzz_axis": "along c (towards a neighbouring Au)", "isotope": "197Au", "quadrupole_coupling_size_MHz": 236, "highest_NQR_line_MHz": 118}, "Au3": {"Vzz_1e21_V_per_m2": -3.39, "asymmetry": 0.42, "Vzz_axis": "at right angles to c", "isotope": "197Au", "quadrupole_coupling_size_MHz": 44.9, "highest_NQR_line_MHz": 23.1}, "Zn": {"Vzz_1e21_V_per_m2": -1.31, "asymmetry": 0.43, "isotope": "67Zn", "quadrupole_coupling_size_MHz": 3.86, "highest_NQR_line_MHz": 1.12}}}, "structure": {"cell": {"a": 11.865, "c": 5.498}, "sites": [["Au", "3a", 0, 0, 0], ["Au", "3b", 0, 0, 0.5], ["Au", "18f", 0.051, 0.2526, 0.1848], ["Zn", "18f", 0.0501, 0.2316, 0.6908]], "relaxed_in": "r²SCAN", "starting_structure": "a calculated one from the Alexandria database"}, "ground_state": {"method": "r²SCAN", "program": "dft", "energy_above_hull_meV_per_atom": 15, "magnetic_order": "none"}, "notes_on_the_results": {"notes": ["At Au1, a coarser mesh of k-points changes the gradient by 5%.", "At Au3, a coarser mesh of k-points changes the gradient by 8%.", "By Löwdin's projections in the DFT code, Au1's d orbitals hold 9.78 electrons, and dxy + dx²−y² − (dxz + dyz)/2 − dz² is +0.03, with z along the axis of Vzz; Au2's d orbitals hold 9.78 electrons, and dxy + dx²−y² − (dxz + dyz)/2 − dz² is +0.02, with z along the axis of Vzz; Au3's d orbitals hold 9.79 electrons, and dxy + dx²−y² − (dxz + dyz)/2 − dz² is 0.00, with z along the axis of Vzz. These counts move charge from anions to cations, so they compare only between sites with like neighbours, and to about 0.03 electron. A positive imbalance makes Vzz more positive, but uneven p orbitals, which aren't counted, often outweigh it.", "The gradient at Au1, Au2 and Au3 is less sure than the known error says. Those of linear gold(I) were 11 to 38% too small, and those of square-planar gold(III) up to 1.9 mm/s off, most of all where the measured one is near zero.", "At Zn, a coarser mesh of k-points may change the gradient by up to a quarter, or by 0.04 × 10²¹ V/m² where it is small."]}, "run_times": {"this_property": ["r²SCAN single point with electric field gradients (14 atoms, 1,024 k-points): 24 s on 16 vCPUs (Intel Xeon).", "r²SCAN single point with electric field gradients on a coarser k-mesh as a check (14 atoms, 490 k-points): 23 s on 4 vCPUs (AMD EPYC).", "r²SCAN single point (14 atoms, 490 k-points): 22 s on 16 vCPUs (AMD EPYC).", "Together these used 14 vCPU-minutes."]}}